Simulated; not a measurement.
{"formula": "Ag2Cr2SiS6", "space_group": "C2/m", "property": "band gap", "method": {"name": "HSE06, without phonons or spin–orbit coupling", "program": "dft", "known_error": "In our tests on 44 magnetic insulators of 3d metals, HSE06 missed the measured gap, mostly an edge of absorption, by 0.7 eV on average, and was usually too wide."}, "notes": ["Whether the gap is direct is judged in the zone of the magnetic cell, which is twice as large as the crystal's primitive cell and folds its bands.", "HSE06 can open a false gap in a magnetic chalcogenide, pnictide or intermetallic compound of V, Cr, Fe, Co or Ni that is really a metal, or make a real gap far too wide: in one of our tests three times the measured one.", "The remaining notes are on the crystal's structure and ground state.", "r²SCAN can choose the wrong magnetic order, or give one to a crystal that really has none."], "structure": {"cell": {"a": 6.023, "b": 10.257, "c": 7.147, "beta": 96.22}, "sites": [["Ag", "4g", 0, 0.1526, 0], ["Cr", "4h", 0, 0.3411, 0.5], ["Si", "2c", 0, 0, 0.5], ["S", "4i", 0.3366, 0, 0.6859], ["S", "8j", 0.1392, 0.1627, 0.323]], "relaxed_in": "r²SCAN", "starting_structure": "a calculated one from the Alexandria database"}, "values": {"band_gap_eV": 2.48, "gap_type": "indirect", "least_direct_gap_eV": 2.58}, "ground_state": {"method": "r²SCAN", "program": "dft", "energy_above_hull_meV_per_atom": 35, "band_gap_eV": 1.74, "magnetic_order": "antiferromagnetic"}, "run_times": {"this_property": ["HSE06 single point with band energies (22 atoms, 24 k-points, bands at 7 k-points, spin-polarised): 92 s on 16 vCPUs (AMD EPYC)."]}}